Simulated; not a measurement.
{"formula": "MgPd7Au4", "space_group": "P-1", "property": "relaxed structure and formation energy", "method": {"name": "r²SCAN", "program": "dft", "known_error": "On alloys and other crystals with few anions or none in our tests, it missed measured formation enthalpies by 0.05 eV per atom and volumes by 1.5% on average. Its competing phases and elements may have used any of our builds. Put on one zero, their energies agreed within 0.13 meV per atom in nine of ten, but about one magnetic run in fifty ended in another state."}, "notes": ["A learned potential took the relaxation's first steps, and DFT finished it. No distortion of lower symmetry was looked for, except any that an order of spins or orbitals brings, so the crystal may be unstable against one.", "The values with spin–orbit coupling rest on a further run, with no atom moved. All the others leave it out.", "The hull is built from a list of measured and predicted phases of these elements, in the same method. Most of those were relaxed by a learned potential and then loosely by DFT, which in a few left the potential's cell as it was.", "In our tests the cohesive energies of 22 transition metals missed by 0.4 eV per atom on average, and a compound carries its elements' errors in proportion.", "The states at the Fermi level are averaged over about 0.1 eV.", "A label such as Pd1 counts that element's sites, in the structure's order.", "The formation energy is relative to hcp Mg, fcc Pd (ferromagnetic in r²SCAN, unlike the real metal; the moments lower that metal by about 10 meV per Pd atom) and fcc Au.", "Our list of phases has no other structure of this formula, so none was compared."], "values": {"formation_energy_eV_per_atom": -0.243, "energy_above_hull_meV_per_atom": 6, "cohesive_energy_eV_per_atom": 3.92, "band_gap_eV": 0.0, "states_at_fermi_level_per_eV_per_atom": 0.5, "unenhanced_sommerfeld_coefficient_mJ_per_K2_per_mol_of_atoms": 1.18, "density_g_per_cm3": 13.59, "volume_Å3_per_atom": 15.85, "magnetic_order": "none", "formation_energy_with_spin_orbit_eV_per_atom": -0.25, "band_gap_with_spin_orbit_eV": 0.0, "states_at_fermi_level_with_spin_orbit_per_eV_per_atom": 0.49, "dimensions_of_bonding": 3, "is_polar": false, "nearest_neighbours_Å": {"Mg–Pd": 2.78, "Pd–Pd": 2.78, "Pd–Au": 2.79}, "neighbours": {"Mg": "10 Pd at 2.78 to 2.82 Å and 2 Au at 2.81 Å [cuboctahedron]", "Pd1": "4 Au at 2.80 Å, 6 Pd (2 at 2.81, 2 at 2.82 and 2 at 2.83 Å) and 2 Mg at 2.82 Å [cuboctahedron]", "Pd2 and Pd3": "5 Pd at 2.78 to 2.89 Å, 1 Mg at 2.78 to 2.79 Å and 6 Au at 2.79 to 2.88 Å [cuboctahedron]", "Pd4": "7 Pd at 2.78 to 2.84 Å, 3 Au (1 at 2.79, 1 at 2.81 and 1 at 2.83 Å) and 2 Mg at 2.81 Å [cuboctahedron]", "Au1": "9 Pd at 2.79 to 2.87 Å and 3 Au (1 at 2.83, 1 at 2.84 and 1 at 2.86 Å) [cuboctahedron]", "Au2": "8 Pd at 2.79 to 2.88 Å, 1 Mg at 2.81 Å and 3 Au (1 at 2.83, 1 at 2.84 and 1 at 2.85 Å) [cuboctahedron]"}, "lowest_mixture_of_other_formulas": [{"formula": "MgPd6Au2", "space_group": "P4_2/mnm", "share_of_atoms": 0.5, "formation_energy_eV_per_atom": -0.287, "structure_is_from": "Alexandria"}, {"formula": "PdAu", "space_group": "I4_1/amd", "share_of_atoms": 0.333, "formation_energy_eV_per_atom": -0.111, "structure_is_from": "our own calculations"}, {"formula": "MgPd3Au2", "space_group": "Cmmm", "share_of_atoms": 0.167, "formation_energy_eV_per_atom": -0.414, "structure_is_by_analogy": true}], "energy_above_that_mixture_meV_per_atom": 6}, "structure": {"cell": {"a": 4.886, "b": 5.631, "c": 7.471, "alpha": 78.52, "beta": 71.14, "gamma": 89.81}, "sites": [["Mg", "1a", 0, 0, 0], ["Pd", "1c", 0, 0.5, 0], ["Pd", "2i", 0.1689, 0.9183, 0.3284], ["Pd", "2i", 0.33, 0.3293, 0.6714], ["Pd", "2i", 0.4995, 0.2478, 0.9996], ["Au", "2i", 0.1696, 0.4203, 0.3304], ["Au", "2i", 0.3306, 0.8335, 0.6697]], "relaxed_in": "r²SCAN", "before_relaxation": {"source": "a calculated one from the Alexandria database", "space_group": "P-1", "cell": {"a": 4.914, "b": 5.707, "c": 7.542, "alpha": 78.75, "beta": 71.02, "gamma": 89.99}, "sites": [["Mg", "1a", 0, 0, 0], ["Pd", "1c", 0, 0.5, 0], ["Pd", "2i", 0.1686, 0.9181, 0.3283], ["Pd", "2i", 0.3297, 0.329, 0.6719], ["Pd", "2i", 0.4997, 0.2474, 0.9991], ["Au", "2i", 0.1697, 0.4202, 0.3306], ["Au", "2i", 0.3308, 0.8335, 0.6693]]}}, "notes_on_the_results": {"notes": ["The relaxed crystal is itself among the listed phases, one from Alexandria.", "No lower state came from starting with parallel spins."]}, "run_times": {"relaxation_and_ground_state": ["The learned potential PET-MAD, first guess at the structure, which DFT may not use (12 atoms): 13 s on 4 vCPUs (Intel Xeon).", "r²SCAN single point (12 atoms, 48 k-points, spin-polarised): 29 s on 4 vCPUs (Intel Xeon).", "r²SCAN single point, 4 runs (12 atoms): from 21 s (200 k-points, light settings) to 49 s (480 k-points) on 16 vCPUs (Intel Xeon), summing to 2.1 min.", "r²SCAN relaxation (12 atoms, 240 k-points, 5 steps): 51 s on 16 vCPUs (Intel Xeon).", "r²SCAN single point with band energies (12 atoms, 240 k-points, bands at 665 k-points): 26 s on 16 vCPUs (AMD EPYC).", "r²SCAN single point with density of states (12 atoms, 96 k-points, 768-point k-mesh for the density of states): 19 s on 16 vCPUs (Intel Xeon).", "r²SCAN+SOC single point with density of states (12 atoms, 96 k-points, 768-point k-mesh for the density of states): 3.3 min on 16 vCPUs (Intel Xeon).", "Together these used 1.9 vCPU-hours."]}}